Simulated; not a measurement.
{"what": "the O 1s and C 1s XPS lines at a defect", "defect": "one of the stack's own C–C bonds", "passivant": "2 H", "place": "1.1 Å into the 4H-SiC from interface 1, the Si face, (0001), of 4H-SiC under SiO₂", "stack": "SiO₂ on the polar faces of 4H-SiC (model 4)", "series": ["XPS lines: the passivants of one bond (at C155–C169, one of the stack's own C–C bonds) in a stack of SiO₂ on the polar faces of 4H-SiC (model 4), by the passivant"], "model": "The clean cell has 280 atoms and is 11.1 × 11.1 Å in the plane. It repeats 15 Å of 4H-SiC and 11 Å of amorphous SiO₂, with no vacuum. In the plane the 4H-SiC has r²SCAN's lattice constant (a = 3.078 Å). The film is one small, fully bonded network of about 2.3 g/cm³, which stands in for the glass. Interface 1 has 11 Si–O bonds to the film, with one C adatom on a hollow between three Si (the H3 site) and one C atom on a Si site of the top plane. Interface 2 has six C–Si and three C–O bonds to the film. The cell is one of 48 networks that were annealed by switching bonds under a model of springs, with eight H atoms on chosen sorts of site. The learned potential PET-MAD relaxed the lowest, and r²SCAN chose among eight for a low energy, a clean gap, a small field in the channel and a usual density. The cell was aged until 47 anneals and pushes with PET-MAD proposed nothing that r²SCAN put 0.01 eV lower. r²SCAN then relaxed its atoms and its period. A real interface has many local structures, and this is only one.", "method": "XPS binding energies by ΔSCF in VASP 6.6.1, with plane waves to 420 eV and PAW potentials, in the screened hybrid HSE06, the meta-GGA r²SCAN and the GGA PBEsol, each self-consistent. A binding energy is the total energy with one core electron taken from one atom, less the ground state's, with the atoms held. The valence electrons relax about the hole. The hole is spherical and has no spin, and the other core electrons are frozen, so there are no multiplets, spin–orbit splittings, satellites or widths. The structures were relaxed beforehand in our DFT code's HSE06. The runs have the one k-point (¼, ¼, ¼). The electron leaves the cell, and the hole's periodic images are removed by this study's own solution of Komsa and Pasquarello's model, with the layers' calculated optical permittivities. That leaves a lone hole at its nearest interface, with the thick layer on each side going on for ever, and with any layer of under 8.5 Å between them as it is. No layer has free carriers. The defect has the lowest form that a search found near its site, from starts that were built by rule or proposed by learned potentials. It's named as it was built, and its bonds show what it became. Only a few of the added and near atoms have a hole. Most near ones were picked for a bond to an added atom or for the largest change of their potential in our DFT code, so they aren't typical. Each charge has the spin that a search for lower electronic states found in our DFT code, and keeps it with the hole. Of the charges that stayed at the defect, those given are up to three that HSE06 has lowest as the Fermi level crosses the gap of 4H-SiC, with the one at its top, and the neutral one of a bare O vacancy. None under −4 was tried, and those over +4 only for some impurities and added protons. The defect's own images are removed by that model too, with static permittivities, and its cell is lined up with the clean stack at the far atoms. The PAW files are C, H, O and Si_GW. VASP's warning from BRMIX comes once, as a charged cell's run starts from neutral atoms' densities, and is harmless there. Where mixing didn't settle, a run went on by direct minimisation, and any error from FEXCP is that first try's.", "known_errors": "Against measurements, this study's HSE06 values (r²SCAN's at metals) were off on average by 0.32 eV (28.4%) in 55 shifts of atoms at interfaces or defects (with the right sign in 50 of the 51 of 0.3 eV or more), 0.33 eV (12.1%) in 16 shifts between layers (with the right sign in 16 of the 16 of 0.3 eV or more) and 0.42 eV (42% of a typical shift of 1 eV) in 38 lines counted from another element's or from a metal's Fermi level. Our marks are 25% with nine right signs in ten for each of the first two groups, and 0.5 eV for the third. By those, the first misses. Without GeO₂'s values, whose miss led us to change Ge's PAW file, the first group was 0.29 eV (26.6%) off, and the first misses. 49 more measured values have no calculated one. A measured peak's assignment to a bonding is itself often inferred, and some were measured on another shell, as Ga's and Ge's 3d. Of the shifts in the first two groups, O's 12 were 0.50 eV (32.1%) off. As a test of the frozen core, HSE06's shifts between gas molecules were set against all-electron ΔSCF in PySCF: O 1s was, on average over 15 shifts, 0.02 eV (1%) off; C 1s was, on average over 6 shifts, 0.09 eV (2%) off, mostly too large. In r²SCAN, a cell of twice the area moved six shifts in three clean stacks by up to 0.04 eV (4% of a shift of 1 eV), and a 4 × 4 mesh of k-points by up to 0.01. A shift between two layers includes this model's interface dipole. Its error can only be judged from the band offsets, which have the functional's own error too. In our DFT code's HSE06 its barrier for holes from 4H-SiC into amorphous SiO₂, at its (0001) face, is 0.30 eV (11%) under the median of 4 laboratories' measurements, which span 1.1 eV. Over this study's defects the size checks average 0.02, 0.03 and 0.07 eV at charges 0, ±1 and ±2 (about 9, 3 and 6% of the initial-state changes), though far-reaching forms have none. At ±3 and ±4, where few have one, the correction for the defect's images averages 0.4 eV (25%). No higher charge has one, so those are the least sure. ", "notes": ["With the defect in charge +2, the named bond is still whole, and another has broken; the stack's own bond C169–H183 has broken.", "With the defect in charge 0, the named bond is still whole, and another has broken."], "conventions": "A shift is positive where the binding energy is higher, and counts from a layer's mean line in the clean stack: O 1s from that of the amorphous SiO₂ and C 1s from that of the 4H-SiC. A mean line is that of the layer's regular inner atoms, with their mean initial state and the mean screening of up to three of them. A shift's initial-state part is that of the core's Kohn–Sham level in the ground state, and its final-state part is the rest, which comes from how the hole is screened. Each binding energy is calculated as a difference from the same line in a gas, and put on an absolute scale by the measured O 1s at 539.9 eV in H₂O (as given in Huang, J. Chem. Theory Comput., 20, 7990, 2024) and C 1s at 290.91 eV in CH₄ (as given in Huang, J. Chem. Theory Comput., 20, 7990, 2024). A shift uses no measured value. The valence edge of 4H-SiC is its bulk's, at the layer's middle in the clean stack, in each functional's own bands, and a crystal's includes spin–orbit coupling. Its distance from this cell's last filled level is our DFT code's, with r²SCAN's for PBEsol. A measurement from the Fermi level is higher by that level's height over the edge. An IAO charge is an atom's charge in our DFT code's intrinsic atomic orbitals, in HSE06, without the hole. Atoms keep their numbers in the clean stack. A depth counts from the plane that divides two layers, which an interface's own atoms can lie on either side of. Interface 1 is the Si face, (0001), of 4H-SiC under SiO₂. Interface 2 is the C face, (000-1), of 4H-SiC under SiO₂. Added atoms follow the last. A change is an atom's binding energy with the defect, less its own in the clean stack. Places in Å count from the defect's centre, with z across the layers.", "mean_lines_of_the_clean_stack": [{"line": "C 1s", "layer": "4H-SiC", "inner_atoms": 60, "of_which_a_hole_counts_in_the_mean": 1, "shift_eV": "the zero", "C 1s binding energy from the valence edge of 4H-SiC, eV": {"HSE06": 281.5, "r²SCAN": 281.8, "PBEsol": 282.25}, "standard_deviation_of_their_initial_state_shifts_in_PBEsol_eV": 0.08, "slope_of_the_layer's_initial_state_shifts_along_z_in_PBEsol_eV_per_nm": -0.07, "part of the line that is screening by the other layers, in the continuum model, eV": 0.04}, {"line": "O 1s", "layer": "amorphous SiO₂", "inner_atoms": 28, "of_which_a_hole_counts_in_the_mean": 3, "shift_eV": "the zero", "O 1s binding energy from the valence edge of 4H-SiC, eV": {"HSE06": 530.92, "r²SCAN": 531.39, "PBEsol": 531.63}, "standard_deviation_of_their_initial_state_shifts_in_PBEsol_eV": 0.15, "slope_of_the_layer's_initial_state_shifts_along_z_in_PBEsol_eV_per_nm": 0.05, "part of the line that is screening by the other layers, in the continuum model, eV": -0.19}], "the_same_atoms_in_the_clean_stack": [{"atom": "O267", "place": "1.0 Å into the amorphous SiO₂ from interface 1", "bonds_angstrom": {"Si200": 1.635, "Si175": 1.661}, "bond_angles_degrees": [130], "iao_charge": -0.9, "O 1s shift, eV": {"HSE06": -0.77, "r²SCAN": -0.76, "PBEsol": -0.79}, "parts_of_PBEsol's_shift_eV": {"initial_state": -0.13, "final_state": -0.66}}, {"atom": "C153", "place": "1.3 Å into the 4H-SiC from interface 1", "bonds_angstrom": {"C169": 1.638, "Si170": 1.903, "Si138": 1.908, "Si167": 1.927}, "iao_charge": -0.8, "C 1s shift, eV": {"HSE06": 0.64, "r²SCAN": 0.62, "PBEsol": 0.59}, "parts_of_PBEsol's_shift_eV": {"initial_state": 0.47, "final_state": 0.12}}, {"atom": "C155", "place": "1.3 Å into the 4H-SiC from interface 1", "bonds_angstrom": {"C169": 1.641, "Si173": 1.91, "Si140": 1.923, "Si172": 1.94}, "iao_charge": -0.79, "C 1s shift, eV": {"HSE06": 0.75, "r²SCAN": 0.73, "PBEsol": 0.7}, "parts_of_PBEsol's_shift_eV": {"initial_state": 0.6, "final_state": 0.1}}, {"atom": "C169", "place": "0.9 Å into the 4H-SiC from interface 1", "bonds_angstrom": {"H183": 1.092, "C152": 1.638, "C153": 1.638, "C155": 1.641}, "iao_charge": -0.1, "C 1s shift, eV": {"HSE06": 2.77, "r²SCAN": 2.78, "PBEsol": 2.57}, "parts_of_PBEsol's_shift_eV": {"initial_state": 2.16, "final_state": 0.41}}], "with_the_defect": [{"charge": "+2", "net_spin_moment_mu_B": 0, "Fermi levels at which our DFT code's HSE06 has it lowest of the charges that stayed at the defect, in eV over the valence edge of 4H-SiC where that layer comes nearest, in a gap of 3.13 eV": [0.0, 0.41], "place": "0.1 Å into the 4H-SiC from interface 1", "new_bonds_angstrom": {"C169–H282": 1.09, "H183–O233": 1.01, "O267–H281": 0.97}, "broken_bonds_angstrom": {"C169–H183": 3.35}, "atoms_with_a_hole": [{"atom": "O267", "which": "bonded to the added H", "place": "1.0 Å into the amorphous SiO₂ from interface 1", "bonds_angstrom": {"H281": 0.972, "Si200": 1.765, "Si175": 1.871}, "bond_angles_degrees": [113, 114, 127], "iao_charge": -0.74, "O 1s shift, eV": {"HSE06": 3.36, "r²SCAN": 3.32, "PBEsol": 3.05}, "parts_of_PBEsol's_shift_eV": {"initial_state": 3.52, "final_state": -0.47}, "change_eV": {"HSE06": 4.13, "r²SCAN": 4.07, "PBEsol": 3.84}, "parts_of_PBEsol's_change_eV": {"initial_state": 3.64, "final_state": 0.2}}, {"atom": "C153", "which": "3.2 Å from the defect's centre", "place": "1.3 Å into the 4H-SiC from interface 1", "bonds_angstrom": {"C169": 1.635, "Si170": 1.899, "Si167": 1.918, "Si138": 1.919}, "iao_charge": -0.8, "C 1s shift, eV": {"HSE06": 1.44, "r²SCAN": 1.41, "PBEsol": 1.33}, "parts_of_PBEsol's_shift_eV": {"initial_state": 1.22, "final_state": 0.11}, "change_eV": {"HSE06": 0.81, "r²SCAN": 0.79, "PBEsol": 0.73}, "parts_of_PBEsol's_change_eV": {"initial_state": 0.75, "final_state": -0.02}}, {"atom": "C155", "which": "1.2 Å from the defect's centre", "place": "1.3 Å into the 4H-SiC from interface 1", "bonds_angstrom": {"C169": 1.646, "Si173": 1.879, "Si172": 1.936, "Si140": 1.953}, "iao_charge": -0.79, "C 1s shift, eV": {"HSE06": 1.86, "r²SCAN": 1.82, "PBEsol": 1.72}, "parts_of_PBEsol's_shift_eV": {"initial_state": 1.67, "final_state": 0.05}, "change_eV": {"HSE06": 1.11, "r²SCAN": 1.09, "PBEsol": 1.02}, "parts_of_PBEsol's_change_eV": {"initial_state": 1.07, "final_state": -0.05}}, {"atom": "C169", "which": "bonded to the added H", "place": "0.9 Å into the 4H-SiC from interface 1", "bonds_angstrom": {"H282": 1.093, "C152": 1.632, "C153": 1.635, "C155": 1.646}, "iao_charge": -0.09, "C 1s shift, eV": {"HSE06": 3.72, "r²SCAN": 3.71, "PBEsol": 3.45}, "parts_of_PBEsol's_shift_eV": {"initial_state": 3.05, "final_state": 0.4}, "change_eV": {"HSE06": 0.95, "r²SCAN": 0.94, "PBEsol": 0.87}, "parts_of_PBEsol's_change_eV": {"initial_state": 0.89, "final_state": -0.02}}], "near_atoms_angstrom": {"C155": [-0.14, 0.06, -1.2], "H282": [-1.7, -0.36, 0.31], "Si172": [1.29, -1.09, -0.58], "C169": [-1.68, -0.37, -0.79], "H183": [0.17, 1.09, 1.6], "Si173": [0.37, 1.82, -0.76], "O234": [1.51, -0.95, 1.06], "O233": [0.17, 1.92, 1.03], "C152": [-2.04, -1.9, -1.22], "Si140": [0.02, 0.11, -3.14], "C153": [-2.8, 0.73, -1.25], "O267": [3.16, 1.39, 1.14], "Si175": [3.46, 1.16, -0.69], "H281": [3.52, 0.67, 1.68], "Si137": [-2.08, -2.06, -3.14], "Si138": [-2.92, 0.85, -3.16], "O256": [2.54, -0.86, 3.62], "Si166": [-3.78, -2.52, -0.71], "Si167": [-4.57, 0.34, -0.62], "Si200": [3.0, 2.92, 2.01], "O225": [-4.55, 0.1, 1.03], "O243": [4.59, -1.63, 1.06], "O224": [4.3, 2.77, 2.89]}, "PBEsol's initial-state changes of the near atoms' lines, with no hole, eV": {"C155 1s": 1.07, "Si172 2p": 0.99, "C169 1s": 0.89, "Si173 2p": 1.57, "O234 1s": 1.26, "O233 1s": 3.35, "C152 1s": 0.69, "Si140 2p": 0.77, "C153 1s": 0.75, "O267 1s": 3.64, "Si175 2p": 1.44, "Si137 2p": 0.57, "Si138 2p": 0.61, "O256 1s": 1.26, "Si166 2p": 0.61, "Si167 2p": 0.66, "Si200 2p": 1.93, "O225 1s": 0.71, "O243 1s": 0.83, "O224 1s": 1.46}}, {"charge": "0", "net_spin_moment_mu_B": 0, "Fermi levels at which our DFT code's HSE06 has it lowest of the charges that stayed at the defect, in eV over the valence edge of 4H-SiC where that layer comes nearest, in a gap of 3.13 eV": [0.42, 3.13], "place": "0.6 Å into the 4H-SiC from interface 1", "new_bonds_angstrom": {"C153–H281": 1.07, "C169–H282": 1.1}, "broken_bonds_angstrom": {"C153–C169": 2.94}, "atoms_with_a_hole": [{"atom": "O267", "which": "4.9 Å from the defect's centre", "place": "1.0 Å into the amorphous SiO₂ from interface 1", "bonds_angstrom": {"Si200": 1.635, "Si175": 1.662}, "bond_angles_degrees": [129], "iao_charge": -0.9, "O 1s shift, eV": {"HSE06": -0.77, "r²SCAN": -0.75, "PBEsol": -0.78}, "parts_of_PBEsol's_shift_eV": {"initial_state": -0.13, "final_state": -0.65}, "change_eV": {"HSE06": 0.0, "r²SCAN": 0.0, "PBEsol": 0.0}, "parts_of_PBEsol's_change_eV": {"initial_state": 0.0, "final_state": 0.0}}, {"atom": "C153", "which": "bonded to the added H", "place": "1.5 Å into the 4H-SiC from interface 1", "bonds_angstrom": {"H281": 1.071, "Si170": 1.823, "Si167": 1.839, "Si138": 1.848}, "iao_charge": -1.06, "C 1s shift, eV": {"HSE06": -0.37, "r²SCAN": -0.33, "PBEsol": -0.37}, "parts_of_PBEsol's_shift_eV": {"initial_state": -0.85, "final_state": 0.48}, "change_eV": {"HSE06": -1.01, "r²SCAN": -0.95, "PBEsol": -0.96}, "parts_of_PBEsol's_change_eV": {"initial_state": -1.32, "final_state": 0.36}}, {"atom": "C155", "which": "1.3 Å from the defect's centre", "place": "1.2 Å into the 4H-SiC from interface 1", "bonds_angstrom": {"C169": 1.608, "Si172": 1.888, "Si173": 1.909, "Si140": 1.937}, "iao_charge": -0.81, "C 1s shift, eV": {"HSE06": 0.73, "r²SCAN": 0.72, "PBEsol": 0.68}, "parts_of_PBEsol's_shift_eV": {"initial_state": 0.5, "final_state": 0.18}, "change_eV": {"HSE06": -0.03, "r²SCAN": -0.01, "PBEsol": -0.02}, "parts_of_PBEsol's_change_eV": {"initial_state": -0.1, "final_state": 0.08}}, {"atom": "C169", "which": "bonded to the added H", "place": "0.5 Å into the 4H-SiC from interface 1", "bonds_angstrom": {"H183": 1.087, "H282": 1.096, "C152": 1.606, "C155": 1.608}, "iao_charge": -0.29, "C 1s shift, eV": {"HSE06": 2.29, "r²SCAN": 2.34, "PBEsol": 2.11}, "parts_of_PBEsol's_shift_eV": {"initial_state": 1.43, "final_state": 0.68}, "change_eV": {"HSE06": -0.48, "r²SCAN": -0.44, "PBEsol": -0.46}, "parts_of_PBEsol's_change_eV": {"initial_state": -0.73, "final_state": 0.27}}], "near_atoms_angstrom": {"C169": [-0.09, -0.39, 0.14], "H183": [-0.75, 0.24, 0.73], "C155": [1.05, 0.46, -0.61], "H282": [0.41, -0.89, 0.98], "H281": [-1.36, 0.82, -0.51], "C152": [-0.9, -1.55, -0.63], "Si172": [2.46, -0.64, -0.03], "Si173": [1.38, 2.28, -0.12], "C153": [-2.11, 1.52, -0.82], "Si140": [1.05, 0.59, -2.54], "Si177": [0.26, -2.93, -0.07], "O233": [1.21, 2.43, 1.5], "O234": [2.65, -0.59, 1.61], "C154": [1.98, -2.37, -0.65], "C124": [-0.65, 0.15, -3.21], "O246": [0.3, -3.06, 1.57], "Si170": [-1.56, 3.14, -0.19], "Si138": [-1.97, 1.41, -2.66], "O280": [1.15, 0.35, 3.5], "O241": [-1.62, 3.05, 1.45], "Si167": [-3.68, 0.92, -0.09], "O225": [-3.59, 0.63, 1.55], "Si192": [2.36, -0.67, 3.19], "O267": [4.17, 1.9, 1.61]}, "PBEsol's initial-state changes of the near atoms' lines, with no hole, eV": {"C169 1s": -0.73, "C155 1s": -0.1, "C152 1s": -0.09, "Si172 2p": -0.15, "Si173 2p": 0.06, "C153 1s": -1.32, "Si140 2p": 0.11, "Si177 2p": -0.16, "O233 1s": 0.02, "O234 1s": 0.01, "C154 1s": -0.02, "C124 1s": 0.17, "O246 1s": 0.0, "Si170 2p": -0.27, "Si138 2p": -0.11, "O280 1s": 0.04, "O241 1s": -0.01, "Si167 2p": -0.26, "O225 1s": 0.03, "Si192 2p": 0.02}}], "agreement_of_the_functionals_on_the_changes": {"margin": 0.1, "all methods": {"on_each_atom's_sign": {"agree": 6, "disagree": 0, "too_close_to_tell": 2}, "on_each_pair's_order": {"agree": 27, "disagree": 0, "too_close_to_tell": 1}}, "r²SCAN against HSE06": {"on_each_atom's_sign": {"agree": 6, "disagree": 0, "too_close_to_tell": 2}, "on_each_pair's_order": {"agree": 27, "disagree": 0, "too_close_to_tell": 1}, "mean_difference": 0.00125, "mean_absolute_difference_as_percent_of_the_mean_size": 2.7, "mean_absolute_difference_in_changes_between_atoms_as_percent_of_their_mean_size": 2.7}, "PBEsol against HSE06": {"on_each_atom's_sign": {"agree": 6, "disagree": 0, "too_close_to_tell": 2}, "on_each_pair's_order": {"agree": 27, "disagree": 0, "too_close_to_tell": 1}, "mean_difference": -0.0575, "mean_absolute_difference_as_percent_of_the_mean_size": 7.3, "mean_absolute_difference_in_changes_between_atoms_as_percent_of_their_mean_size": 6.9}}, "median minutes for one hole on 32 CPUs, with each functional starting from the last one's orbitals": {"PBEsol": 3.0, "r²SCAN": 3.4, "HSE06": 16.9}, "run_times": ["single points of the ground state in VASP, in PBEsol, then r²SCAN, then HSE06, 3 runs (280 to 282 atoms): 1,542 to 2,519 s each on 32 vCPUs (AMD EPYC).", "single points with a core hole in VASP, in PBEsol, then r²SCAN, then HSE06, 16 runs (280 to 282 atoms): 1,013 to 1,984 s each on 32 vCPUs (AMD EPYC, Intel Xeon)."]}